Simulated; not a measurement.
{"formula": "ScRuPdAl", "space_group": "Pmmm", "property": "electric field gradients and quadrupole couplings", "method": {"name": "r²SCAN", "program": "our DFT code", "known_error": "In our tests on 74 crystals, 83 quadrupole couplings of various elements lay typically 10% from the measured ones, and within 25% four times in five, though small ones can be far off."}, "notes": ["The gradients are for atoms at rest. Vzz is the tensor's principal value of largest size. A coupling is the size of eQVzz/h, for the isotope's tabulated quadrupole moment Q (Stone, IAEA, INDC(NDS)-0833, 2021).", "The gradient at Pd is what is left of large parts that cancel. In our repeats of gradients over 0.3 × 10²¹ V/m² that passed our other checks, our DFT code's and VASP's sizes differed by over a quarter at 3 of 36 sites of Pd and 12 of 55 of Pt."], "caution": "Some of these results are doubtful; see the notes after them.", "structure": {"cell": {"a": 3.227, "b": 4.298, "c": 4.364}, "sites": [["Sc", "1a", 0, 0, 0], ["Ru", "1f", 0.5, 0.5, 0], ["Pd", "1d", 0.5, 0, 0.5], ["Al", "1g", 0, 0.5, 0.5]], "relaxed_in": "r²SCAN", "starting_structure": "a calculated one from the Alexandria database"}, "values": {"sites": {"Sc": {"Vzz_1e21_V_per_m2": -1.93, "asymmetry": 0.44, "isotope": "45Sc", "quadrupole_coupling_size_MHz": 10.3, "highest_NQR_line_MHz": 2.16}, "Ru": {"Vzz_1e21_V_per_m2": 7.59, "asymmetry": 0.27, "isotope": "101Ru", "quadrupole_coupling_size_MHz": 84.4, "highest_NQR_line_MHz": 25.0}, "Pd": {"Vzz_1e21_V_per_m2": 6.62, "asymmetry": 0.88, "isotope": "105Pd", "quadrupole_coupling_size_MHz": 106, "highest_NQR_line_MHz": 28.5}, "Al": {"Vzz_1e21_V_per_m2": -1.59, "asymmetry": 0.34, "Vzz_axis": "along c", "isotope": "27Al", "quadrupole_coupling_size_MHz": 5.64, "highest_NQR_line_MHz": 1.66}}}, "ground_state": {"method": "r²SCAN", "program": "our DFT code", "energy_above_hull_meV_per_atom": 35, "magnetic_order": "none"}, "notes_on_the_results": {"notes": ["By Löwdin's projections, Al's p orbital along the axis of Vzz holds 0.85 electrons, and the two across it 0.78 each on average. These counts move charge from anions to cations, so they compare only between sites with like neighbours, and to about 0.03 electron. In our tests an imbalance of under 0.2 electron followed the gradient poorly.", "At Sc, Ru and Pd, a coarser mesh of k-points may change the gradient by up to a quarter, or by 0.04 × 10²¹ V/m² where it is small.", "Where the asymmetry is near 1, Vzz's sign and axis say little.", "The remaining notes are on the crystal's structure and ground state.", "The crystal lies 35 meV per atom above another structure of this formula, one from our own calculations in space group P4/nmm."]}, "run_times": {"this_property": ["Our DFT code, r²SCAN single point with electric field gradients, 2 runs (4 atoms): 10 s (6,552 k-points) and 23 s (16,200 k-points) on 16 vCPUs (AMD EPYC).", "Our DFT code, r²SCAN single point (4 atoms, 3,388 k-points): 23 s on 4 vCPUs (AMD EPYC).", "Together these used 10 vCPU-minutes."]}}